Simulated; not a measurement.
{"formula": "C11H9BrCl2O2", "space_group": "P-1", "property": "Bader charges", "method": {"name": "r²SCAN+rVV10, with Bader's analysis of the density", "program": "our DFT code", "known_error": "In our tests on over 100 crystals, our DFT code's and VASP's mean charges of an element differed by 0.01 e in the median, and by about 0.3 e at most, in perchlorates, where our DFT code's match a calculation with all the electrons."}, "notes": ["Sites are numbered by element in the order of the structure's list, and are given only where an element's atoms differ by 0.05 e or more.", "A Bader charge is not an oxidation state: in a salt it's usually smaller, and in an alloy it also counts how the atoms share the space.", "Our own script averages the atoms' charges, and gives any maximum of the density on a bond between two like atoms of a non-metal or metalloid to those atoms.", "The remaining notes are on the crystal's structure and ground state.", "In a crystal of molecules, the gap in r²SCAN+rVV10 was typically 35 to 45% narrower than by G₀W₀ in our tests."], "values": {"mean_charges_e": {"C": 0.2, "H": 0.1, "O": -1.19, "Br": -0.17, "Cl": -0.23}, "charges_of_unlike_sites_e": {"C1": -0.02, "C2": 0.41, "C3": 0.01, "C4": 1.63, "C5": -0.04, "C6": -0.03, "C7": 0.03, "C8": 0.01, "C9": 0.05, "C10": 0.04, "C11": 0.07, "H1": 0.08, "H2": 0.07, "H3": 0.05, "H4": 0.11, "H5": 0.06, "H6": 0.09, "H7": 0.14, "H8": 0.13, "H9": 0.11, "O1": -1.15, "O2": -1.24}, "mean_basin_volumes_Å3": {"C": 9.5, "H": 5.9, "O": 15.9, "Br": 36.1, "Cl": 29.4}}, "structure": {"cell": {"a": 7.583, "b": 8.787, "c": 9.185, "alpha": 77.68, "beta": 87.94, "gamma": 72.97}, "sites": [["C", "2i", 0.0319, 0.2834, 0.1698], ["C", "2i", 0.1006, 0.6583, 0.3477], ["C", "2i", 0.1731, 0.3622, 0.1065], ["C", "2i", 0.1947, 0.5, 0.167], ["C", "2i", 0.2701, 0.0472, 0.9789], ["C", "2i", 0.2775, 0.3282, 0.9882], ["C", "2i", 0.2915, 0.1993, 0.9091], ["C", "2i", 0.3, 0.9198, 0.9059], ["C", "2i", 0.344, 0.2161, 0.7591], ["C", "2i", 0.352, 0.9435, 0.7583], ["C", "2i", 0.3739, 0.0911, 0.6832], ["H", "2i", -0.0134, 0.2234, 0.0929], ["H", "2i", 0.0186, 0.6536, 0.4471], ["H", "2i", 0.0424, 0.7717, 0.2668], ["H", "2i", 0.0851, 0.6336, 0.7891], ["H", "2i", 0.2429, 0.6479, 0.3746], ["H", "2i", 0.241, 0.0244, 0.0965], ["H", "2i", 0.2908, 0.8021, 0.9651], ["H", "2i", 0.3629, 0.4077, 0.9479], ["H", "2i", 0.4126, 0.1097, 0.5678], ["O", "2i", 0.0931, 0.5217, 0.2872], ["O", "2i", 0.2907, 0.5859, 0.1139], ["Br", "2i", 0.1241, 0.1065, 0.3499], ["Cl", "2i", 0.3667, 0.4002, 0.6596], ["Cl", "2i", 0.3955, 0.7839, 0.6667]], "relaxed_in": "r²SCAN+rVV10", "starting_structure": "a measured one from the Crystallography Open Database"}, "ground_state": {"method": "r²SCAN+rVV10", "program": "our DFT code", "energy_above_hull_meV_per_atom": 238, "magnetic_order": "none"}, "notes_on_the_results": {"notes": ["The remaining notes are on the crystal's structure and ground state.", "Its volume ends 7% smaller than in the measured structure from which it began. The calculation leaves out thermal and zero-point expansion."]}, "run_times": {"this_property": ["Our DFT code, r²SCAN+rVV10 single point with Bader charges (50 atoms, 75 k-points): 31 s on 16 vCPUs (AMD EPYC)."]}}